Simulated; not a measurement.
{"what": "the Si 2p, O 1s and Ru 3d XPS lines at a defect", "defect": "Si in place of Ru", "place": "in the electrode's outer plane at interface 1", "stack": "amorphous SiO₂ between Ru(0001) electrodes with 1.1 more O per nm²", "series": ["XPS lines: The electrode's outermost Ru site at interface 1, in a stack of amorphous SiO₂ between Ru(0001) electrodes with 1.1 more O per nm², by what takes it"], "model": "The clean cell has 185 atoms and an area of 95 Å², with sides of 9.8 and 9.8 Å. It repeats the electrode and the oxide with no vacuum, so it's a shorted capacitor with two interfaces, whose outer planes of metal are 21.1 Å apart. The electrode is 5 atomic planes of hcp Ru(0001). It has r²SCAN's lattice. The oxide has 1 O atom beyond its formula for each interface. The learned potential PET-MAD melted the oxide and cooled it over 19 ps to its bulk's density, with springs that kept the electrode whole, the silica fully bonded and the layers from mixing. r²SCAN took the lowest of 2 such stacks, tried 14 local disturbances on it (none of the last round lowered it by over 0.06 eV), and relaxed its atoms and period. A later switch of two bonds lowered it by 0.7 eV, and is included. It is one model, and a real interface has many structures. A barrier comes from a straight line through the oxide's inner potentials, extended towards the metal, though in a glass they can bend. ", "method": "XPS binding energies by ΔSCF in VASP 6.6.1, with plane waves to 420 eV and PAW potentials, in the meta-GGA r²SCAN, the meta-GGA LAK and the GGA PBEsol, each self-consistent. A binding energy is the total energy with one core electron taken from one atom, less the ground state's, with the atoms held. The valence electrons relax about the hole. The hole is spherical and has no spin, and the other core electrons are frozen, so there are no multiplets, spin–orbit splittings, satellites or widths. The structures were relaxed beforehand in our DFT code's r²SCAN. The runs have the one k-point (¼, ¼, 0), 0.2 eV of Gaussian smearing and no spin. The electron goes to the Fermi level, so the cell stays neutral. The hole's periodic images are removed by this study's own model of a Gaussian charge between grounded plates, with the oxide's calculated optical permittivity. The metal's electrons screen the hole, partly on its own atom, whose gain is counted in the bands within about 1 eV of the Fermi level. Holes are made only in the metal and within about 5.5 Å of it, since in so small a cell a further one and its images can pull the oxide's conduction band down to the Fermi level. The defect has the lowest form that a search found near its site, from starts that were built by rule or proposed by learned potentials. It's named as it was built, and its bonds show what it became. Only a few of the added and near atoms have a hole. Most near ones were picked for a bond to an added atom or for the largest change of their potential in our DFT code, so they aren't typical. The Fermi level sets its charge. Its own images are removed by that model too, with the static permittivity and a charge that is fitted to the far atoms' levels. The PAW files are O, Ru_sv and Si_GW. Where mixing didn't settle, a run went on by direct minimisation, and any error from FEXCP is that first try's.", "known_errors": "Against measurements, this study's HSE06 values (r²SCAN's at metals) were off on average by 0.32 eV (28.4%) in 55 shifts of atoms at interfaces or defects (with the right sign in 50 of the 51 of 0.3 eV or more), 0.33 eV (12.1%) in 16 shifts between layers (with the right sign in 16 of the 16 of 0.3 eV or more) and 0.42 eV (42% of a typical shift of 1 eV) in 38 lines counted from another element's or from a metal's Fermi level. Our marks are 25% with nine right signs in ten for each of the first two groups, and 0.5 eV for the third. By those, the first misses. Without GeO₂'s values, whose miss led us to change Ge's PAW file, the first group was 0.29 eV (26.6%) off, and the first misses. 49 more measured values have no calculated one. A measured peak's assignment to a bonding is itself often inferred, and some were measured on another shell, as Ga's and Ge's 3d. Of the shifts in the first two groups, Si's 36 were 0.20 eV (10.8%) off; O's 12 were 0.50 eV (32.1%) off. As a test of the frozen core, HSE06's shifts between gas molecules were set against all-electron ΔSCF in PySCF: Si 2p was, on average over 5 shifts, 0.26 eV (12%) too large; O 1s was, on average over 15 shifts, 0.02 eV (1%) off; Ru 3d was, in one shift, 0.19 eV (3%) too large. The oxide's binding energies include this model's interface dipole, and are probably too high: against 18 measurements, such stacks' barriers for electrons in our DFT code's HSE06 were 0.8 eV off on average (25%) with oxidised interfaces and 1.3 eV (42%) with stoichiometric ones, mostly too low. In r²SCAN, in two stacks on Ru, a 4 × 4 mesh of k-points lowered the metal's line by 0.12 to 0.13 eV, which can be most of a metal atom's shift, and six of the oxide's by up to 0.06 eV (6% of a shift of 1 eV). In four stacks, twice the area moved eight of the oxide's lines by −0.07 to +0.12 eV. It raised most those whose hole draws part of an electron into the oxide, as happens where the barrier is low. ", "conventions": "A shift is positive where the binding energy is higher, and counts from a layer's mean line in the clean stack: Si 2p and O 1s from that of the amorphous SiO₂ and Ru 3d from that of the electrode. A mean line is that of the layer's regular inner atoms, with their mean initial state and the mean screening of up to three of them. In the oxide they are those 3 to 5.5 Å from the metal, which screens them more than it would a thick film, and so unevenly that this zero is uncertain by a few tenths of an eV. A shift's initial-state part is that of the core's Kohn–Sham level in the ground state, and its final-state part is the rest, which comes from how the hole is screened. Each binding energy is calculated as a difference from the same line in a gas, and put on an absolute scale by the measured Si 2p at 107.3 eV in SiH₄ (as given in Ozaki, arXiv:1607.05544, 2016) and O 1s at 539.9 eV in H₂O (as given in Huang, J. Chem. Theory Comput., 20, 7990, 2024). A shift uses no measured value. Bader charges are our DFT code's, in r²SCAN, without the hole. Atoms keep their numbers in the clean stack. A depth counts from the plane that divides two layers, which an interface's own atoms can lie on either side of. Added atoms follow the last. A change is an atom's binding energy with the defect, less its own in the clean stack. Places in Å count from the defect's centre, with z across the layers.", "mean_lines_of_the_clean_stack": [{"line": "Ru 3d", "layer": "electrode", "inner_atoms": 15, "of_which_a_hole_counts_in_the_mean": 1, "shift_eV": "the zero", "Ru 3d binding energy from the Fermi level, less that of gaseous RuO₄ from the vacuum, eV": {"r²SCAN": -15.12, "LAK": -15.22, "PBEsol": -14.59}, "standard_deviation_of_their_initial_state_shifts_in_PBEsol_eV": 0.02}, {"line": "Si 2p", "layer": "amorphous SiO₂", "inner_atoms": 11, "of_which_a_hole_counts_in_the_mean": 3, "shift_eV": "the zero", "standard_deviation_of_their_initial_state_shifts_in_PBEsol_eV": 0.17, "part of the line that is screening by the other layers, in the continuum model, eV": -0.45}, {"line": "O 1s", "layer": "amorphous SiO₂", "inner_atoms": 19, "of_which_a_hole_counts_in_the_mean": 3, "shift_eV": "the zero", "standard_deviation_of_their_initial_state_shifts_in_PBEsol_eV": 0.19, "part of the line that is screening by the other layers, in the continuum model, eV": -0.68}], "the_same_atoms_in_the_clean_stack": [{"atom": "O165", "place": "1.7 Å into the amorphous SiO₂ from the electrode's outer plane at interface 1", "bonds_angstrom": {"Si127": 1.649, "Ru70": 2.103, "Ru74": 2.234}, "bond_angles_degrees": [75, 111, 113], "bader_charge": -1.38, "O 1s shift, eV": {"LAK": -2.0}, "parts_of_PBEsol's_shift_eV": {"initial_state": 0.39, "final_state": -1.97}, "O 1s binding energy from the Fermi level, eV": {"r²SCAN": 530.42, "LAK": 530.36, "PBEsol": 530.65}, "its_gain_of_electrons_with_the_hole_in_r²SCAN": -0.01}, {"atom": "Ru60", "place": "2.1 Å into the electrode from the electrode's outer plane at interface 1", "bonds_angstrom": {"Ru74": 2.563, "Ru62": 2.6, "Ru73": 2.605, "Ru44": 2.644, "Ru32": 2.646, "Ru43": 2.652, "Ru49": 2.695, "Ru48": 2.696, "Ru59": 2.707, "Ru46": 2.71, "Ru56": 2.725, "Ru57": 2.731}, "bader_charge": 0.07, "Ru 3d shift, eV": {"r²SCAN": 0.08, "LAK": 0.07, "PBEsol": 0.1}, "parts_of_PBEsol's_shift_eV": {"initial_state": 0.17, "final_state": -0.07}, "Ru 3d binding energy from the Fermi level, less that of gaseous RuO₄ from the vacuum, eV": {"r²SCAN": -15.04, "LAK": -15.15, "PBEsol": -14.49}}], "with_the_defect": [{"place": "in the electrode's outer plane at interface 1", "new_bonds_angstrom": {"Ru46–Si186": 2.47, "Ru57–Si186": 2.56, "Ru60–Si186": 2.5, "Ru62–Si186": 2.64, "Ru63–Si186": 2.62, "Ru70–Si186": 2.82, "Ru71–Si186": 2.77, "Ru73–Si186": 2.8, "Ru75–Si186": 2.72}, "atoms_with_a_hole": [{"atom": "Si186", "which": "added", "place": "in the electrode's outer plane at interface 1", "bonds_angstrom": {"Ru46": 2.475, "Ru60": 2.501, "Ru57": 2.558, "Ru63": 2.621, "Ru62": 2.641, "Ru75": 2.718, "Ru71": 2.773, "Ru73": 2.803, "Ru70": 2.824}, "bader_charge": 0.28, "Si 2p shift, eV": {"r²SCAN": -4.03, "LAK": -4.23, "PBEsol": -3.52}, "parts_of_PBEsol's_shift_eV": {"initial_state": -0.96, "final_state": -2.56}, "Si 2p binding energy from the Fermi level, eV": {"r²SCAN": 99.63, "LAK": 99.62, "PBEsol": 99.83}}, {"atom": "O165", "which": "3.2 Å from the defect's centre", "place": "1.9 Å into the amorphous SiO₂ from the electrode's outer plane at interface 1", "bonds_angstrom": {"Si127": 1.619, "Ru70": 1.979}, "bond_angles_degrees": [117], "bader_charge": -1.39, "O 1s shift, eV": {"r²SCAN": -2.82, "LAK": -2.95, "PBEsol": -2.57}, "parts_of_PBEsol's_shift_eV": {"initial_state": -0.68, "final_state": -1.89}, "O 1s binding energy from the Fermi level, eV": {"r²SCAN": 529.45, "LAK": 529.4, "PBEsol": 529.66}, "its_gain_of_electrons_with_the_hole_in_r²SCAN": -0.04, "change_eV": {"r²SCAN": -0.98, "LAK": -0.95, "PBEsol": -0.99}, "parts_of_PBEsol's_change_eV": {"initial_state": -1.07, "final_state": 0.08}}, {"atom": "Ru60", "which": "bonded to the added Si", "place": "2.1 Å into the electrode from the electrode's outer plane at interface 1", "bonds_angstrom": {"Si186": 2.501, "Ru44": 2.609, "Ru43": 2.618, "Ru32": 2.621, "Ru62": 2.635, "Ru73": 2.669, "Ru59": 2.682, "Ru48": 2.683, "Ru49": 2.697, "Ru56": 2.703, "Ru57": 2.735, "Ru46": 2.756}, "bader_charge": -0.04, "Ru 3d shift, eV": {"r²SCAN": -0.15, "LAK": -0.14, "PBEsol": -0.13}, "parts_of_PBEsol's_shift_eV": {"initial_state": -0.08, "final_state": -0.05}, "Ru 3d binding energy from the Fermi level, less that of gaseous RuO₄ from the vacuum, eV": {"r²SCAN": -15.27, "LAK": -15.36, "PBEsol": -14.71}, "change_eV": {"r²SCAN": -0.22, "LAK": -0.22, "PBEsol": -0.22}, "parts_of_PBEsol's_change_eV": {"initial_state": -0.25, "final_state": 0.03}}], "near_atoms_angstrom": {"Si186": [0.0, 0.0, 0.0], "Ru46": [-1.02, -1.11, -1.96], "Ru60": [-0.25, 1.54, -1.95], "Ru57": [1.63, -0.44, -1.92], "Ru63": [-2.53, -0.66, 0.17], "Ru62": [-1.75, 1.97, 0.17], "Ru75": [-0.66, -2.63, 0.17], "Ru71": [1.99, -1.92, 0.2], "Ru73": [0.9, 2.65, 0.18], "Ru70": [2.73, 0.71, 0.15], "O165": [2.3, 0.93, 2.07], "O181": [2.07, -1.78, 2.15], "Ru49": [-2.87, 0.88, -1.88], "Ru58": [0.87, -3.01, -1.89], "Ru56": [2.37, 2.17, -1.89], "Si127": [2.24, -0.41, 2.98], "Ru44": [0.13, 0.0, -4.02]}, "PBEsol's initial-state changes of the near atoms' lines, with no hole, eV": {"Ru46 3d": -0.16, "Ru60 3d": -0.25, "Ru57 3d": -0.21, "Ru63 3d": -0.04, "Ru62 3d": -0.1, "Ru75 3d": -0.04, "Ru71 3d": -0.05, "Ru73 3d": -0.1, "Ru70 3d": 0.17, "O165 1s": -1.07, "O181 1s": -0.1, "Ru49 3d": -0.03, "Ru58 3d": -0.07, "Ru56 3d": -0.03, "Si127 2p": -0.44, "Ru44 3d": 0.03}}], "agreement_of_the_functionals_on_the_changes": {"margin": 0.1, "all methods": {"on_each_atom's_sign": {"agree": 2, "disagree": 0}, "on_each_pair's_order": {"agree": 1, "disagree": 0}}, "LAK against r²SCAN": {"on_each_atom's_sign": {"agree": 2, "disagree": 0}, "on_each_pair's_order": {"agree": 1, "disagree": 0}, "mean_difference": 0.015, "mean_absolute_difference_as_percent_of_the_mean_size": 2.5, "mean_absolute_difference_in_changes_between_atoms_as_percent_of_their_mean_size": 3.9}, "PBEsol against r²SCAN": {"on_each_atom's_sign": {"agree": 2, "disagree": 0}, "on_each_pair's_order": {"agree": 1, "disagree": 0}, "mean_difference": -0.005, "mean_absolute_difference_as_percent_of_the_mean_size": 0.8, "mean_absolute_difference_in_changes_between_atoms_as_percent_of_their_mean_size": 1.3}}, "median minutes for one hole on 32 CPUs, with each functional starting from the last one's orbitals": {"PBEsol": 11.0, "r²SCAN": 6.1, "LAK": 12.9}, "run_times": ["single points of the ground state in VASP, in PBEsol, then r²SCAN, then LAK, 2 runs (185 atoms): 2,710 to 3,720 s each on 32 vCPUs (AMD EPYC).", "single points with a core hole in VASP, in PBEsol, then r²SCAN, then LAK, 12 runs (185 atoms): 1,202 to 2,432 s each on 32 vCPUs (AMD EPYC, Intel Xeon)."]}